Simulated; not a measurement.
{"formula": "CaCu3Ru4O12", "space_group": "Im-3", "property": "Mössbauer parameters", "of": {"nucleus": "99Ru"}, "method": {"name": "r²SCAN", "program": "dft", "known_error": "In our tests its isomer shifts missed 11 measured ones by 0.06 mm/s on average, of a range of 1.9."}, "notes": ["The parameters are for atoms at rest. Velocities are for the γ ray of 89.4 keV. The coupling is eQVzz, for the excited level's tabulated quadrupole moment Q of +231 mb (Stone, IAEA, INDC(NDS)-0833, 2021).", "The hyperfine field rests on the calculated magnetic order, leaves out its orbital and dipolar parts, which can be as large, and isn't given as a value. In our tests on two oxides, with parallel spins, it was 0.9 and 2.9 times the measured one.", "The isomer shift is against Ru metal, from the density at the nucleus by a straight line that is fitted to the measured shifts of 11 sites. Four of those are complex ions, which we calculated in salts of our own choice. We haven't compared this nucleus's calculated couplings with measured ones.", "The gradients are those of the magnetic state, whose order, uneven filling of the orbitals or slight distortion can give a site a gradient or an asymmetry that the structure's symmetry forbids.", "The gradient at Ru depends on how its open d shell is filled, which spin–orbit coupling, left out here, can change. In our tests on four salts of Fe with nearly degenerate d orbitals, the splittings were mostly 1.6 to 3 times too large.", "The remaining notes are on the crystal's structure and ground state.", "r²SCAN binds monovalent Cu in oxides too weakly against divalent Cu and the metal, by about 0.1 eV for each Cu atom in our test against measurement. So it makes Cu₂O unstable against CuO and Cu, though the real one is stable.", "Without a U, r²SCAN can turn an insulating oxide or halide with moments into a metal.", "r²SCAN can give a metal moments that are too large, or that the real one lacks, and can choose the wrong order."], "caution": "The crystal's structure or ground state is in some doubt; see the notes after the results.", "structure": {"cell": {"a": 7.411}, "sites": [["Ca", "2a", 0, 0, 0], ["Cu", "6b", 0, 0.5, 0.5], ["Ru", "8c", 0.25, 0.25, 0.25], ["O", "24g", 0, 0.1724, 0.3082]], "relaxed_in": "r²SCAN", "starting_structure": "a measured one from the Crystallography Open Database"}, "values": {"sites": {"Ru": {"isomer_shift_mm_per_s": -0.35, "quadrupole_coupling_mm_per_s": 0.05, "Vzz_1e21_V_per_m2": 0.6, "asymmetry": 0, "Vzz_axis": "along ⟨111⟩", "contact_hyperfine_field_T": null}}}, "ground_state": {"method": "r²SCAN", "program": "dft", "energy_above_hull_meV_per_atom": 5, "magnetic_order": "ferrimagnetic"}, "notes_on_the_results": {"notes": ["At Ru the calculation gives a contact hyperfine field of −22.8 T, counted as positive along the crystal's net spin moment.", "By Löwdin's projections, Ru's d orbitals hold 6.30 electrons, and dxy + dx²−y² − (dxz + dyz)/2 − dz² is +0.05, with z along the axis of Vzz. These counts move charge from anions to cations, so they compare only between sites with like neighbours, and to about 0.03 electron. A positive imbalance makes Vzz more positive, but uneven p orbitals, which aren't counted, often outweigh it.", "The remaining notes are on the crystal's structure and ground state.", "The ground state leaves out spin–orbit coupling, which is strong on Ru, and can change or remove the moments, and with them the order and any gap."]}, "run_times": {"this_property": ["r²SCAN single point with electric field gradients, 2 runs (20 atoms, spin-polarised): 18 s (8×8×8 k-mesh) and 31 s (864 k-points) on 16 vCPUs (AMD EPYC).", "r²SCAN single point (20 atoms, 8×8×8 k-mesh, spin-polarised): 26 s on 16 vCPUs (AMD EPYC).", "Together these used 20 vCPU-minutes."]}}